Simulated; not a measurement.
{"formula": "Pb2CdOsO6", "space_group": "P2_1/c", "property": "orbital make-up of the electronic states", "method": {"name": "r²SCAN, with Löwdin's projections of the states", "program": "our DFT code", "known_error": "In our tests on 61 crystals, our DFT code and VASP agreed within 0.05 eV on a centre and 1 point on a share nine times in ten, but another choice of orbitals often changes a share by 10 to 60% of itself, and typically moves a centre by 0.1 eV, or by 0.3 for an early metal's d and 0.7 for a metal's p."}, "notes": ["Our DFT code projects the states on free atoms' orbitals, made orthogonal by Löwdin's method, and our own script averages over energy, so counts and shares are approximate.", "A shell's centre is the mean energy of the middle 80% of its filled states, over all its element's atoms, and its marks are the means around their 10% and 90% points. Its count includes its share of the bonds, so a formally empty shell has one too.", "What a shell has below the lowest energy that is counted, as in the 2s bands of N, O and F, is left out, so its count can be short.", "In our tests against measurement (in arXiv:1505.05245 and arXiv:2007.11150), r²SCAN put the d states of Zn and Cd 1.6 to 3.2 eV too high.", "Energies are from the Fermi level, and states are counted down to −12 eV, or −17 for Pb 6s and Cd 4d. A shell may have gaps between its marks, so its centre is a mean and needn't be a level. Weight in a distant band can pull a mark far out, and the centre too.", "Densities of states are of both spins, and are converged to about 5%, except beside narrow peaks and in dips. Those at the Fermi level are averaged over about 0.1 eV, so beside a steep edge they take in its tail.", "The rest of the states lies in shells that aren't named, such as most elements' outer s, or in no orbital, as between the atoms. Most metals' empty p shells aren't projected on, so their neighbours' counts and shares take in part of that weight.", "These states are calculated without spin–orbit coupling, which would split Os 5d and Pb 6p.", "The remaining notes are on the crystal's structure and ground state.", "Without a U, r²SCAN can turn an insulating oxide or halide with moments into a metal.", "The magnetic orders were compared without spin–orbit coupling, which is strong on Os, and can change which is lowest.", "r²SCAN can give a metal moments that are too large, or that the real one lacks, and can choose the wrong order."], "structure": {"cell": {"a": 5.691, "b": 5.895, "c": 9.922, "beta": 124.65}, "sites": [["Pb", "4e", 0.2381, 0.0409, 0.7446], ["Cd", "2a", 0, 0, 0], ["Os", "2d", 0.5, 0, 0.5], ["O", "4e", 0.184, 0.1801, 0.4624], ["O", "4e", 0.2689, 0.7324, 0.447], ["O", "4e", 0.3627, 0.0393, 0.2722]], "relaxed_in": "r²SCAN", "starting_structure": "a calculated one from the Alexandria database"}, "values": {"filled_shells": {"Pb 6s": {"electrons_per_atom": 1.8, "centre_eV": -6.72, "lower_mark_eV": -9.0, "upper_mark_eV": -1.6}, "Pb 6p": {"electrons_per_atom": 0.9, "centre_eV": -4.42, "lower_mark_eV": -7.2, "upper_mark_eV": -1.6}, "Cd 4d": {"electrons_per_atom": 9.9, "centre_eV": -8.15, "lower_mark_eV": -8.7, "upper_mark_eV": -6.2}, "Os 5d": {"electrons_per_atom": 5.1, "centre_eV": -5.06, "lower_mark_eV": -7.8, "upper_mark_eV": -0.5}, "O 2p": {"electrons_per_atom": 4.9, "centre_eV": -3.96, "lower_mark_eV": -7.3, "upper_mark_eV": -1.9}}, "states_at_the_fermi_level_per_eV_per_atom": 0.19, "mean_states_per_eV_per_atom_in_ranges_from_the_fermi_level": {"−1.5 to 0 eV": 0.22, "−0.3 to 0 eV": 0.2, "0 to 0.3 eV": 0.21, "0 to 1.5 eV": 0.27}, "shares_at_the_fermi_level_percent": {"O 2p": 50, "Os 5d": 37, "Pb 6s": 6, "Pb 6p": 4, "the rest": 3}, "states_at_the_fermi_level_per_eV_per_atom_of_its_element": {"Pb 6s": 0.056, "Pb 6p": 0.038, "Cd 4d": 0.006, "Os 5d": 0.69, "O 2p": 0.16}}, "ground_state": {"method": "r²SCAN", "program": "our DFT code", "energy_above_hull_meV_per_atom": 0, "magnetic_order": "ferromagnetic"}, "notes_on_the_results": {"notes": ["Within 1.5 eV of the Fermi level the density of states, per eV and atom and averaged over about 0.1 eV, is highest (0.41) at +0.75 eV. It stays above half of that from +0.63 to +1.48 eV. Within 1.5 eV of the Fermi level it is lowest (0.048) at −0.95 eV."]}, "run_times": {"this_property": ["Our DFT code, r²SCAN single point with density of states (20 atoms, 180 k-points, 1,056-point k-mesh for the density of states, spin-polarised): 77 s on 16 vCPUs (AMD EPYC)."]}}